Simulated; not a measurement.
{"formula": "Cs2Mg(SO4)2·6H2O", "space_group": "P2_1/c", "property": "spin–orbit splittings at the band edges", "method": {"name": "r²SCAN with spin–orbit coupling", "program": "dft", "known_error": "In our tests on 11 semiconductors with no atom heavier than tellurium, r²SCAN's split-off energies were typically 5% under the measured ones (in Carrier and Wei, arXiv:cond-mat/0403409), while its gaps are usually too narrow, and its spin splittings have had only one test against measurement (Sakano et al., arXiv:1205.3005)."}, "notes": ["The bands, and so the gap, were made self-consistent with spin–orbit coupling, with no atom moved.", "The crystal has an inversion, which with time reversal keeps every level twofold, so no band's spins are split.", "Coordinates of k are in the reciprocal axes of the conventional cell.", "The remaining notes are on the crystal's structure and ground state.", "The gap in r²SCAN is typically 20 to 30% too narrow, by our tests."], "values": {"r²SCAN_gap_without_the_coupling_eV": 5.78, "r²SCAN_gap_with_the_coupling_eV": 5.78, "valence_top_at": "near k = (0.33, 0, −0.33)", "conduction_bottom_at": "Γ", "valence_spin_splitting_meV": 0, "valence_spin_splitting_coefficient_α_eV_Å": 0, "conduction_spin_splitting_meV": 0, "conduction_spin_splitting_coefficient_α_eV_Å": 0}, "structure": {"cell": {"a": 6.36, "b": 12.817, "c": 9.302, "beta": 106.96}, "sites": [["Cs", "4e", 0.3529, 0.1445, 0.6299], ["Mg", "2a", 0, 0, 0], ["H", "4e", 0.019, 0.6827, 0.6515], ["H", "4e", 0.0754, 0.5963, 0.7748], ["H", "4e", 0.0866, 0.1291, 0.2357], ["H", "4e", 0.3181, 0.0988, 0.2123], ["H", "4e", 0.3117, 0.639, 0.5216], ["H", "4e", 0.3362, 0.561, 0.4009], ["S", "4e", 0.2598, 0.6461, 0.1033], ["O", "4e", 0.0033, 0.1084, 0.8315], ["O", "4e", 0.06, 0.6829, 0.141], ["O", "4e", 0.1605, 0.1083, 0.1616], ["O", "4e", 0.1973, 0.5803, 0.9671], ["O", "4e", 0.2909, 0.5652, 0.4927], ["O", "4e", 0.3899, 0.7371, 0.0806], ["O", "4e", 0.3981, 0.583, 0.2305]], "relaxed_in": "r²SCAN", "starting_structure": "a measured one from the Crystallography Open Database"}, "ground_state": {"method": "r²SCAN", "program": "dft", "energy_above_hull_meV_per_atom": 0, "magnetic_order": "none"}, "notes_on_the_results": {"notes": ["Without the coupling, neither edge is a threefold level that lies clear of the other bands, so no split-off energy is given."]}, "run_times": {"this_property": ["r²SCAN+SOC single point with band energies (62 atoms, 12 k-points, with a search for the band edges over many further k-points): 34 s on 16 vCPUs (AMD EPYC)."]}}